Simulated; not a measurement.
{"formula": "Sr(ClO4)2·9H2O", "space_group": "Cmcm", "property": "refractive index and optical absorption", "method": {"name": "r²SCAN+rVV10 by independent particles, moved to HSE06's gap, without excitons, local fields, phonons or spin–orbit coupling", "program": "dft", "known_error": "In our tests on three crystals of molecules or rare-gas atoms the refractive index was 6 to 9% too high, partly because their relaxed cells are denser than the measured ones."}, "notes": ["The onsets rest on HSE06's gap, which is too narrow in such crystals, and leave out excitons, which lower a real edge and so take back much of that error, or reverse it. In our two tests, that gap lay 0.3 and 0.4 eV above the measured edge of absorption.", "The remaining notes are on the crystal's structure and ground state.", "In a crystal of molecules, the gap in r²SCAN+rVV10 was typically 35 to 45% narrower than by G₀W₀ in our tests."], "structure": {"cell": {"a": 18.541, "b": 6.758, "c": 10.845}, "sites": [["Sr", "4c", 0, 0.0588, 0.25], ["H", "8f", 0, 0.46, 0.6806], ["H", "16h", 0.0414, 0.2334, 0.5363], ["H", "16h", 0.1106, 0.3371, 0.1227], ["H", "16h", 0.1389, 0.1409, 0.0672], ["H", "16h", 0.2417, 0.0405, 0.5658], ["Cl", "8g", 0.1723, 0.6912, 0.25], ["O", "4c", 0, 0.447, 0.25], ["O", "8e", 0.2095, 0, 0], ["O", "8f", 0, 0.2325, 0.5931], ["O", "8g", 0.1268, 0.8644, 0.25], ["O", "8g", 0.247, 0.7518, 0.25], ["O", "16h", 0.0947, 0.2072, 0.0951], ["O", "16h", 0.1577, 0.4252, 0.6401]], "relaxed_in": "r²SCAN+rVV10", "starting_structure": "a calculated one from the Materials Project"}, "values": {"refractive_index_at_long_wavelengths": 1.52, "electronic_permittivity": 2.32, "refractive_index_at_589_nm": 1.53, "birefringence_at_long_wavelengths": 0.004, "birefringence_at_589_nm": 0.004, "abbe_number": 83, "onset_of_direct_absorption_at_1_per_μm_eV": 8.14, "onset_above_band_gap_eV": 0.62, "onset_of_direct_absorption_at_10_per_μm_eV": 9.24, "direct_absorption_at_589_nm_per_μm": 0, "efficiency_of_an_ideal_solar_cell_0.5_μm_thick_by_direct_absorption_percent": 0.0}, "ground_state": {"method": "r²SCAN+rVV10", "program": "dft", "energy_above_hull_meV_per_atom": 16, "magnetic_order": "none"}, "notes_on_the_results": {"notes": ["Every transition is moved up by 1.36 eV, which makes the least direct gap 7.54 eV, as in HSE06. That is also its band gap, to within 0.02 eV.", "The transition across r²SCAN+rVV10's least direct gap, at Γ, is weak: its Kane energy 2|p|²/m is 0.14 eV, as a mean over polarisations (0.43 along a, 0.00 along b and 0.00 along c). That is summed over the 3 transitions within about 0.03 eV of the lowest. The first transition at that point whose mean Kane energy is 1 eV or more lies 0.60 eV higher.", "Direct absorption that is under 1 per μm, but can still matter in a thick piece, begins at the least direct gap of 7.54 eV.", "Some polarisation reaches 1 per μm at 7.91 eV, and at 8.19 eV all of them do, a spread of 0.29 eV. By axis, it is first reached at 7.91 eV along a, 8.19 eV along b and 8.14 eV along c.", "Up to 15 eV, the mean ε₂, smoothed by 0.1 eV, has peaks of 3.0 at 10.1 eV and 3.0 at 12.4 eV."]}, "run_times": {"this_property": ["HSE06 single point with band energies (76 atoms, 10 k-points, bands at 5 k-points): 34 s on 32 vCPUs (Intel Xeon).", "r²SCAN+rVV10 single point with independent-particle optics (76 atoms, 24 k-points, 12-point k-mesh for the optics, 336 bands, k·p interpolation between the k-points): 1.9 min on 16 vCPUs (Intel Xeon).", "r²SCAN+rVV10 single point with independent-particle optics (76 atoms, 24 k-points, 1 k-point for the optics, 137 empty bands): 32 s on 16 vCPUs (Intel Xeon).", "Together these used 58 vCPU-minutes."]}}